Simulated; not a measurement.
{"formula": "Sc6ON5", "space_group": "C2/m", "property": "Bader charges", "method": {"name": "r²SCAN, with Bader's analysis of the density", "program": "our DFT code", "known_error": "In our tests on over 100 crystals, our DFT code's and VASP's mean charges of an element differed by 0.01 e in the median, and by about 0.3 e at most, in perchlorates, where our DFT code's match a calculation with all the electrons."}, "notes": ["A Bader charge is not an oxidation state: in a salt it's usually smaller, and in an alloy it also counts how the atoms share the space.", "Our own script averages the atoms' charges, and gives any maximum of the density on a bond between two like atoms of a non-metal or metalloid to those atoms.", "Electrons between the atoms, as in an electride, count as an atom's unless the density has a maximum there."], "values": {"mean_charges_e": {"Sc": 1.85, "O": -1.5, "N": -1.92}, "mean_basin_volumes_Å3": {"Sc": 8.8, "O": 12.7, "N": 14.0}}, "structure": {"cell": {"a": 5.494, "b": 9.514, "c": 5.493, "beta": 109.49}, "sites": [["Sc", "4i", 0.2544, 0, 0.7452], ["Sc", "8j", 0.2463, 0.3304, 0.7477], ["O", "2a", 0, 0, 0], ["N", "2d", 0, 0.5, 0.5], ["N", "4g", 0, 0.3331, 0], ["N", "4h", 0, 0.1663, 0.5]], "relaxed_in": "r²SCAN", "starting_structure": "a calculated one from the Alexandria database"}, "ground_state": {"method": "r²SCAN", "program": "our DFT code", "energy_above_hull_meV_per_atom": 0, "magnetic_order": "none"}, "notes_on_the_results": {"notes": ["The remaining notes are on the crystal's structure and ground state.", "The ground state's Fermi level lies about 1.2 eV above a gap of about 0.7 eV, with 1 electron between them for every 12 atoms."]}, "run_times": {"this_property": ["Our DFT code, r²SCAN single point with Bader charges (12 atoms, 9×9×9 k-mesh): 14 s on 16 vCPUs (AMD EPYC)."]}}